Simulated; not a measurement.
{"formula": "PrCrTeO6", "space_group": "P-31c", "property": "effective masses", "method": {"name": "r²SCAN+U without spin–orbit coupling or phonons, as the bare bands' conductivity masses, averaged over each edge's carriers at 300 K", "program": "Our DFT code and BoltzTraP2 26.3.1"}, "notes": ["A carrier's mass is the harmonic mean over directions.", "The distance to the next band is the least at one k-point, among the states within 0.1 eV of the edge.", "The masses are averaged over magnetic domains.", "Real 4f levels, which are left out, can lie within the gap, and then take the place of a band edge.", "The moments are held in their order, which a real crystal may have lost at 300 K. Another order, even of nearly the same energy, can halve or double a heavy mass.", "These masses can depend strongly on the U, and with the same U two codes differed by a quarter in one of our tests. Real carriers in such a crystal may hop as small polarons, which are left out.", "The remaining notes are on the crystal's structure and ground state.", "Pr is calculated as trivalent, with its 4f electrons held in the core, so their moment and levels are left out. Its PAW file is pslibrary's, regenerated with an added f projector that was set by agreement with VASP.", "Pr's filled 4f level can really lie above the anions' bands, and narrow the gap greatly.", "In our tests on oxides, the gap in r²SCAN with a U missed measured ones by 0.5 eV on average, and was about as often too wide as too narrow.", "The ground state's values with spin–orbit coupling are our DFT code's without it, plus the changes that VASP finds in r²SCAN+U, since our DFT code can't add it with our PAW files that hold 4f electrons in the core.", "r²SCAN+U can choose the wrong magnetic order, or give one to a crystal that really has none."], "caution": "Some of these results are doubtful; see the notes after them.", "values": {"electron_mass_mₑ": 0.87, "electron_masses_by_direction_mₑ": {"in the ab plane": 0.79, "along c": 1.1}, "electron_density_of_states_mass_mₑ": 0.82, "effective_density_of_conduction_states_at_300_K_per_cm3": 1.9e+19, "distance_to_the_next_conduction_band_of_its_spin_eV": 0.05, "hole_mass_mₑ": 7.4, "hole_masses_by_direction_mₑ": {"in the ab plane": 6.1, "along c": 13}, "hole_density_of_states_mass_mₑ": 7.5, "effective_density_of_valence_states_at_300_K_per_cm3": 5.2e+20, "distance_to_the_next_valence_band_of_its_spin_eV": 0.0}, "structure": {"cell": {"a": 5.167, "c": 10.298}, "sites": [["Pr", "2b", 0, 0, 0], ["Cr", "2c", "1/3", "2/3", 0.25], ["Te", "2d", "2/3", "1/3", 0.25], ["O", "12i", 0.0089, 0.3747, 0.6452]], "relaxed_in": "r²SCAN+U (U = 1 eV on Cr)", "starting_structure": "a calculated one from the Materials Project"}, "ground_state": {"method": "r²SCAN+U", "program": "our DFT code", "energy_above_hull_meV_per_atom": 0, "magnetic_order_without_4f_moments": "antiferromagnetic"}, "notes_on_the_results": {"notes": ["The magnetic cell is twice as large as the crystal's primitive cell. That folds the bands, so the next band can be the same one, brought from another wavevector."], "on_the_method": {"known_error": "We have no test on magnets or on bands as narrow as its holes', whose masses depend strongly on the functional and the U, and whose real carriers often hop as small polarons."}}, "run_times": {"this_property": ["Our DFT code, r²SCAN+U single point with band energies, 5 runs (36 atoms, 128 k-points, spin-polarised): from 66 s (bands at 38 k-points) to 3.1 min (bands at 320 k-points) on 16 vCPUs (AMD EPYC), summing to 11 min.", "BoltzTraP2, band interpolation and Boltzmann transport (36 atoms, 20 bands, 411 irreducible k-points): 7 s on 4 vCPUs (AMD EPYC).", "Together these used 2.9 vCPU-hours."]}}